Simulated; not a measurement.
{"formula": "Fe3Pt4Cu2", "space_group": "C2/m", "property": "magnetic ground state among collinear orders", "method": {"name": "r²SCAN", "program": "dft", "known_error": "On metals of V to Ni other than oxides and halides in our tests, it told rightly whether a magnet has a net moment or is an antiferromagnet in 82 of 96, made strong magnets' net moments 14% too large on average, and gave moments to 13 of 22 that have no magnetic order. Its competing phases and elements may have used any of our builds. Put on one zero, their energies agreed within 0.13 meV per atom in nine of ten, but about one magnetic run in fifty ended in another state."}, "notes": ["The moments are spins alone, and a site's is that within a sphere whose radius is about 0.4 of its atom's shortest bond.", "A label such as Fe1 counts that element's sites, in the structure's order.", "The values with spin–orbit coupling rest on a further run, with no atom moved and the spins started along c. All the others leave it out.", "Moments that are too large can reverse the polarisation's sign, as they do in iron.", "r²SCAN puts the magnetic metals Cr, Fe and Co too low in energy beside many of their compounds, so one that has been made can seem unstable, most of all where that element is among its competing phases.", "In our tests r²SCAN made most magnetic metals' net moments too large, a few by over half. A weak moment can be several times too large, and even a large one may not be real."], "caution": "Some of these results are doubtful; see the notes after them.", "structure": {"cell": {"a": 8.19, "b": 3.889, "c": 8.019, "beta": 106.4}, "sites": [["Fe", "2a", 0, 0, 0], ["Fe", "4i", 0.343, 0, 0.4377], ["Pt", "4i", 0.0178, 0, 0.3364], ["Pt", "4i", 0.3385, 0, 0.1098], ["Cu", "4i", 0.3224, 0, 0.772]], "relaxed_in": "r²SCAN", "starting_structure": "a calculated one from the Alexandria database"}, "values": {"magnetic_order": "ferromagnetic", "kind_of_order_is_decided_in_this_method": true, "net_moment_μB_per_formula_unit": 10.86, "magnetisation_T": 1.03, "site_moments_μB": {"Fe1": 3.37, "Fe2": 3.22, "Pt1": 0.36, "Pt2": 0.3, "Cu": 0.05}, "spin_polarisation_at_fermi_level_percent": -38, "with_spin_orbit": {"sizes_of_spin_moments_μB": {"Fe": {"from": 3.21, "to": 3.37}, "Pt": 0.33}, "net_spin_moment_μB_per_formula_unit": 10.85}, "without_it_on_the_same_k_points": {"sizes_of_spin_moments_μB": {"Fe": {"from": 3.22, "to": 3.38}, "Pt": 0.33}, "net_spin_moment_μB_per_formula_unit": 10.91}, "list_of_orders": [{"order": "parallel spins", "energy_meV_per_magnetic_atom": 0}, {"order": "spins opposed in none of the Fe2–Fe2 pairs at 2.48 Å, 1/4 at 2.82 Å and none of the Fe1–Fe2 pairs at 3.83 Å", "energy_meV_per_magnetic_atom": 94}, {"order": "spins opposed in none of the Fe2–Fe2 pairs at 2.48 Å, all at 2.82 Å and all of the Fe1–Fe2 pairs at 3.83 Å", "energy_meV_per_magnetic_atom": 111}, {"order": "spins opposed in all of the Fe2–Fe2 pairs at 2.48 Å, all at 2.82 Å and none of the Fe1–Fe2 pairs at 3.83 Å", "energy_meV_per_magnetic_atom": 143}]}, "ground_state": {"method": "r²SCAN", "program": "dft", "energy_above_hull_meV_per_atom": 28}, "notes_on_the_results": {"notes": ["By their coarse meshes of k-points, the list's energies can be several meV off.", "The polarisation is averaged over about 0.1 eV, and is negative since it favours the minority spin.", "This is the lowest state found from 17 collinear starts. The list's distances and energies, per Fe, are from rougher runs with fewer k-points, on the structure relaxed from parallel spins. With the two compared states relaxed and with the full k-points, the best other state of short period (spins opposed in none of the Fe2–Fe2 pairs at 2.48 Å, all at 2.82 Å and all of Fe1–Fe2 at 3.83 Å) lies 101 meV per Fe higher. An order that turns over less often, as with two layers up and two down, or unevenly, as with one spin in four, lies closer to parallel spins, at +94 meV per Fe in the rougher runs, but isn't counted as the best other state. The list leaves out further states, from +146 up."]}}